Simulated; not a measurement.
{"subject": "A step of wet etching: the Si–Si bond of Si(SiH₃)₃–SiH₃, attacked in water by OH⁻, with 3 further water molecules", "context": "The cluster is a free molecule that stands for one site of silicon, with no lattice to hold it. The etchant is met in TMAH, KOH and ammonia baths. Clusters and etchants are crossed systematically, so this needn't be a workable etch, and one step's rate isn't a film's etch rate.", "cluster_smiles": "[SiH3][Si:1]([SiH3])([SiH3])[SiH3:2]", "etchant_smiles": "[OH-:3]", "numbered_atoms": "1 is the centre, 2 leaves it, and 3 or an atom like it attacks. Protons on N, O, S and halogens are free to move, so the names are of the starting forms.", "total_charge": -1, "method": {"search": "A learned potential (OrbMol-v2), with a correction for the solvent that we fitted to DFT, searched at random for the complexes, intermediates and saddles, with protons passing directly or by way of the other molecules. It kept only paths on which the named etchant breaks the named bond, though a water may bind the centre too, and which leave the cluster's other bonds whole. So an attack by another of the molecules, on another bond or on a capping group may be faster. Most of that search ran on a quicker network that we taught to copy the potential, which then refined the lowest. All structures are closed shells, so no path by way of radicals, or of the solid's own electrons and holes, was searched.", "structures_and_vibrations": "B3LYP-D4 in PySCF, in a C-PCM continuum of water with SMD's radii (but at least 2 Å for metals), then converged the lowest candidates, followed each saddle downhill to both its ends by relaxations in short steps, and gave the vibrations, by differences of its forces. Its basis is def2-SVP on H to F, and def2-TZVP on heavier atoms without the main groups' f functions, with diffuse functions on N, chalcogens and halogens. Every structure, vibration and energy here is from DFT or beyond. ", "energies": "Final energies are single points by PySCF, in the def2-TZVPD basis with density fitting, in SMD's continuum of water at 25 °C, with SMD18's radii for Br and I and at least 2 Å for each metal. Elements past Kr have def2's scalar-relativistic core potentials, and there is no other relativity, no spin–orbit coupling and no counterpoise correction. The second continuum is C-PCM, with 1.2 times the van der Waals radii (1.32 Å for H, and at least 2.4 Å for metals) and no surface tensions. The values in a vacuum are on the same structures. There most ions with two or more negative charges don't bind their last electrons, which only the basis holds in. CCSD(T) is a composite estimate of its basis limit in a vacuum, with ωB97M-V's solvation energy added: Hartree–Fock in quadruple zeta, MP2's correlation extrapolated from triple and quadruple zeta (both by PySCF), and Psi4's DLPNO-CCSD(T) less its local MP2 in triple zeta, with its normal cut-offs, but for a tight one on pairs and looser ones on triples. The bases are jun-cc-pV(n+d)Z for H, B to F and Al to Cl, cc-pwCVnZ for the d block, and aug-cc-pwCVnZ less its highest diffuse shell for the heavier p block, with core potentials from Cu on. The d block's outer cores and the heavier p block's d shells are correlated, and other cores are frozen. On 14 small reactions of ours, the local approximation was 0.014 eV (0.6% of their mean size) from canonical CCSD(T) on average, and at most 0.04 eV (3%), and bound every complex a little too weakly.", "charges_and_bond_orders": "Charges, Wiberg's bond orders (both in intrinsic atomic orbitals) and frontier levels are ωB97M-V's in SMD. Atoms are numbered by their lines in that point's own structure, and angles are in degrees.", "free_energies": "A free energy adds to each method's energy the zero-point and thermal terms of a rigid rotor and harmonic oscillator, with Grimme's free-rotor entropy for soft modes, at 1 mol/L. Each state is the lowest arrangement that was found for it, with no symmetry number or entropy of conformers, so values are for one bond. Changes of conformer and of hydrogen bonds, the moves of protons away from an intermediate's centre or within the reactants' and products' complexes, and a metal's uptake of water are all taken to be fast.", "barriers_and_rates": "The barrier is the largest rise in free energy along the path, from the separate reactants, their complex, or any intermediate that is reached before that rise's top. B3LYP-D4, with estimated thermal terms, judges which minima off the path are so reached. But where such a minimum seemed deep enough to raise the barrier, and its way in lay within about 30 kJ/mol of that top, ωB97M-V at 25 °C settles it for all methods. Every method's barrier is along the path that is lowest by ωB97M-V, which needn't be its own lowest. Rates are Eyring's, with no tunnelling or recrossing. The continuum is that of pure water at 25 °C at every temperature, which is a rough stand-in for a hot or concentrated bath, and its own entropy is counted in the energy. Bringing molecules together costs a gas's entropy here, so a barrier from the separate reactants probably grows too fast with temperature, by roughly 15 kJ/mol in 100 K, and these rates give no reliable activation energy."}, "known_errors": "These calculations missed their check against measurements, in every method. On 31 measured rates of molecules in water, ωB97M-V's barriers are 13 kJ/mol (17%) off on average, which is over a hundredfold in rate. It orders 49 of 53 clearly different pairs of molecules' rates rightly, but its differences are about as far off as the measured ones are large. Against 19 etch rates of Si, Ge and their compounds, each taken as one site's barrier, it's 27 kJ/mol (30%) off, and orders only 16 of 21 clear pairs rightly, so it doesn't predict selectivities. Its 22 activation energies are 30 kJ/mol (51%) too low on average. No molecule tested an oxidation, fluoride's attack on Si, or any bond of Si or Ge but Si–O, and nothing tested HfO₂, ZrO₂, a low-k film or any III–V compound but AlN. For Si–Si and Si–H bonds, ωB97M-V's barriers are 4 kJ/mol (5%) off on average against five etch rates of silicon, in baths with no oxidant. Water's own path also runs in such a bath, so a barrier above water's doesn't mean that this etchant slows the step. In our own tests, three new searches in place of the one, with an earlier and less thorough way of following them up, moved 102 barriers by 4 kJ/mol (6%) on average, 13 of them by over 10, and by at most 26. Converging and vibrating the structures again in a triple-zeta basis on every atom moved 21 smaller cases' barriers by 1.2 kJ/mol (1.4%) on average, and by at most 4. The forces leave out the grid's response. Adding it, on a finer grid, moved 34 structures' free energies by 0.3 kJ/mol on average (0.4% of a typical barrier), and by at most 3.", "separate_reactants": {"about": "The zero of every level is the cluster alone at 1 mol/L, and the etchant together with its waters at 1 mol/L, each in the continuum.", "cluster": {"centre": "Si2", "centre's_charge": -0.2, "centre's_neighbours": [{"atoms": "Si2–Si5", "group": "SiH₃, which leaves", "length_ang": 2.345, "bond_order": 0.99, "charge": 0.43}, {"atoms": "Si2–Si1", "group": "SiH₃", "length_ang": 2.344, "bond_order": 0.99, "charge": 0.43, "angle_from_the_leaving_atom": 109}, {"atoms": "Si2–Si3", "group": "SiH₃", "length_ang": 2.345, "bond_order": 0.99, "charge": 0.43, "angle_from_the_leaving_atom": 109}, {"atoms": "Si2–Si4", "group": "SiH₃", "length_ang": 2.344, "bond_order": 0.99, "charge": 0.43, "angle_from_the_leaving_atom": 109}], "highest_filled_eV": -9.749, "lowest_empty_eV": 0.969}, "etchant_with_its_waters": {"molecules": "OH⁻ + 3 H₂O", "highest_filled_eV": -9.85}}, "mechanism": "associative: the centre takes a new group, and the bond breaks afterwards", "lowest_path_found": [{"point": "the reactants' complex", "molecules": "Si₅H₁₂ + OH⁻ + 3 H₂O", "free_energy_at_25_C_kJ_per_mol": {"ωB97M-V": 34.2, "PBE0-D3(BJ)": 35.6, "r²SCAN-D4": 33.8, "LC-ωPBE-D3(BJ)": 36.6, "ωB97M-V in C-PCM": 43.2}, "energy_without_thermal_terms_by_ωB97M-V_kJ_per_mol": -21.0, "centre": "Si2", "centre's_charge": -0.2, "centre's_neighbours": [{"atoms": "Si2–Si5", "group": "SiH₃, which leaves", "length_ang": 2.346, "bond_order": 0.99, "charge": 0.42}, {"atoms": "Si2–Si1", "group": "SiH₃", "length_ang": 2.345, "bond_order": 0.99, "charge": 0.42, "angle_from_the_leaving_atom": 113}, {"atoms": "Si2–Si3", "group": "SiH₃", "length_ang": 2.345, "bond_order": 0.99, "charge": 0.42, "angle_from_the_leaving_atom": 110}, {"atoms": "Si2–Si4", "group": "SiH₃", "length_ang": 2.347, "bond_order": 0.99, "charge": 0.42, "angle_from_the_leaving_atom": 107}]}, {"point": "saddle 1", "what": "Between the two ends of its descents, Si2–O6 forms.", "unstable_mode_per_cm": "78i", "that_mode_mostly_changes": ["Si2–O6"], "free_energy_at_25_C_kJ_per_mol": {"ωB97M-V": 50.1, "PBE0-D3(BJ)": 57.0, "r²SCAN-D4": 54.1, "LC-ωPBE-D3(BJ)": 62.2, "ωB97M-V in C-PCM": 45.8}, "energy_without_thermal_terms_by_ωB97M-V_kJ_per_mol": -18.4, "centre": "Si2", "centre's_charge": 0.1, "centre's_neighbours": [{"atoms": "Si2–Si5", "group": "SiH₃, which leaves", "length_ang": 2.446, "bond_order": 0.83, "charge": 0.2}, {"atoms": "Si2–Si1", "group": "SiH₃", "length_ang": 2.349, "bond_order": 0.96, "charge": 0.39, "angle_from_the_leaving_atom": 95}, {"atoms": "Si2–Si3", "group": "SiH₃", "length_ang": 2.344, "bond_order": 0.96, "charge": 0.39, "angle_from_the_leaving_atom": 95}, {"atoms": "Si2–Si4", "group": "SiH₃", "length_ang": 2.344, "bond_order": 0.96, "charge": 0.39, "angle_from_the_leaving_atom": 95}, {"atoms": "Si2–O6", "group": "OH", "length_ang": 2.099, "bond_order": 0.23, "charge": -0.89, "hydrogen_bonds_accepted": 2, "angle_from_the_leaving_atom": 179}]}, {"point": "intermediate 1", "what": "an adduct", "molecules": "Si₅H₁₃O⁻ + 3 H₂O", "free_energy_at_25_C_kJ_per_mol": {"ωB97M-V": 42.6, "PBE0-D3(BJ)": 49.7, "r²SCAN-D4": 50.0, "LC-ωPBE-D3(BJ)": 59.4, "ωB97M-V in C-PCM": 37.0}, "energy_without_thermal_terms_by_ωB97M-V_kJ_per_mol": -28.2, "centre": "Si2", "centre's_charge": 0.31, "centre's_neighbours": [{"atoms": "Si2–Si5", "group": "SiH₃, which leaves", "length_ang": 2.823, "bond_order": 0.49, "charge": -0.02}, {"atoms": "Si2–Si1", "group": "SiH₃", "length_ang": 2.333, "bond_order": 0.97, "charge": 0.36, "angle_from_the_leaving_atom": 81}, {"atoms": "Si2–Si3", "group": "SiH₃", "length_ang": 2.334, "bond_order": 0.97, "charge": 0.36, "angle_from_the_leaving_atom": 81}, {"atoms": "Si2–Si4", "group": "SiH₃", "length_ang": 2.334, "bond_order": 0.97, "charge": 0.36, "angle_from_the_leaving_atom": 80}, {"atoms": "Si2–O6", "group": "OH", "length_ang": 1.812, "bond_order": 0.45, "charge": -0.88, "hydrogen_bonds_accepted": 2, "angle_from_the_leaving_atom": 178}]}, {"point": "held point 1", "what": "No clearly lower saddle was found for this part, in which Si2–Si5 breaks. So B3LYP-D4 held that bond at a series of lengths, and relaxed each structure from its neighbour, starting from an arrangement that the learned potential had searched for. This is that scan's highest point.", "scan's_lengths_ang": [2.83, 2.97], "scan's_B3LYP-D4_energies_above_a_minimum_with_the_bond_whole_kJ_per_mol": [2.4, 1.8], "free_energy_at_25_C_kJ_per_mol": {"ωB97M-V": 40.7, "PBE0-D3(BJ)": 48.5, "r²SCAN-D4": 47.6, "LC-ωPBE-D3(BJ)": 60.1, "ωB97M-V in C-PCM": 32.8}, "energy_without_thermal_terms_by_ωB97M-V_kJ_per_mol": -28.9, "note": "By ωB97M-V, with the thermal terms, it lies under a neighbouring minimum, and so is no barrier from that side.", "centre": "Si2", "centre's_charge": 0.36, "centre's_neighbours": [{"atoms": "Si2–Si5", "group": "SiH₃, which leaves", "length_ang": 2.829, "bond_order": 0.45, "charge": -0.04}, {"atoms": "Si2–Si1", "group": "SiH₃", "length_ang": 2.338, "bond_order": 0.96, "charge": 0.34, "angle_from_the_leaving_atom": 79}, {"atoms": "Si2–Si3", "group": "SiH₃", "length_ang": 2.336, "bond_order": 0.96, "charge": 0.35, "angle_from_the_leaving_atom": 79}, {"atoms": "Si2–Si4", "group": "SiH₃", "length_ang": 2.332, "bond_order": 0.97, "charge": 0.36, "angle_from_the_leaving_atom": 80}, {"atoms": "Si2–O6", "group": "OH", "length_ang": 1.77, "bond_order": 0.5, "charge": -0.93, "hydrogen_bonds_accepted": 1, "angle_from_the_leaving_atom": 177}]}, {"point": "intermediate 2", "what": "an intermediate with the bond broken and a new group on the centre", "molecules": "Si₄H₁₀O + SiH₃⁻ + 3 H₂O", "free_energy_at_25_C_kJ_per_mol": {"ωB97M-V": 40.4, "PBE0-D3(BJ)": 48.2, "r²SCAN-D4": 48.3, "LC-ωPBE-D3(BJ)": 60.0, "ωB97M-V in C-PCM": 32.5}, "energy_without_thermal_terms_by_ωB97M-V_kJ_per_mol": -29.2, "centre": "Si2", "centre's_charge": 0.39, "centre's_neighbours": [{"atoms": "Si2–Si5", "group": "SiH₃, which leaves", "length_ang": 2.937, "bond_order": 0.37, "charge": -0.08}, {"atoms": "Si2–Si1", "group": "SiH₃", "length_ang": 2.333, "bond_order": 0.97, "charge": 0.35, "angle_from_the_leaving_atom": 77}, {"atoms": "Si2–Si3", "group": "SiH₃", "length_ang": 2.335, "bond_order": 0.96, "charge": 0.34, "angle_from_the_leaving_atom": 77}, {"atoms": "Si2–Si4", "group": "SiH₃", "length_ang": 2.329, "bond_order": 0.98, "charge": 0.37, "angle_from_the_leaving_atom": 78}, {"atoms": "Si2–O8", "group": "OH", "length_ang": 1.752, "bond_order": 0.53, "charge": -0.93, "hydrogen_bonds_accepted": 1, "angle_from_the_leaving_atom": 177}]}, {"point": "saddle 2", "what": "Between the two ends of its descents, H22 moves from O8 to Si5.", "unstable_mode_per_cm": "818i", "that_mode_mostly_changes": ["O8–H22", "Si5–H22"], "free_energy_at_25_C_kJ_per_mol": {"ωB97M-V": 57.7, "PBE0-D3(BJ)": 63.3, "r²SCAN-D4": 53.5, "LC-ωPBE-D3(BJ)": 77.0, "ωB97M-V in C-PCM": 51.6}, "energy_without_thermal_terms_by_ωB97M-V_kJ_per_mol": 6.3, "centre": "Si2", "centre's_charge": 0.49, "centre's_neighbours": [{"atoms": "Si2–Si5", "group": "SiH₃, which leaves", "length_ang": 3.992, "bond_order": 0.03, "charge": -0.08}, {"atoms": "Si2–Si1", "group": "SiH₃", "length_ang": 2.356, "bond_order": 0.95, "charge": 0.34, "angle_from_the_leaving_atom": 70}, {"atoms": "Si2–Si3", "group": "SiH₃", "length_ang": 2.35, "bond_order": 0.96, "charge": 0.36, "angle_from_the_leaving_atom": 142}, {"atoms": "Si2–Si4", "group": "SiH₃", "length_ang": 2.355, "bond_order": 0.95, "charge": 0.34, "angle_from_the_leaving_atom": 108}, {"atoms": "Si2–O8", "group": "OH", "length_ang": 1.661, "bond_order": 0.78, "charge": -0.91, "hydrogen_bonds_accepted": 2, "angle_from_the_leaving_atom": 46}], "other_changing_bonds": [{"atoms": "Si5–H22", "length_ang": 1.916, "bond_order": 0.45}, {"atoms": "O8–H22", "length_ang": 1.162, "bond_order": 0.46}]}, {"point": "the products' complex", "molecules": "Si₄H₉O⁻ + SiH₄ + 3 H₂O", "free_energy_at_25_C_kJ_per_mol": {"ωB97M-V": -52.9, "PBE0-D3(BJ)": -31.4, "r²SCAN-D4": -45.0, "LC-ωPBE-D3(BJ)": -37.8, "ωB97M-V in C-PCM": -49.1}, "energy_without_thermal_terms_by_ωB97M-V_kJ_per_mol": -100.5, "centre": "Si2", "centre's_charge": 0.57, "centre's_neighbours": [{"atoms": "Si2–Si5", "group": "SiH₄, which leaves", "length_ang": 4.541, "bond_order": 0, "charge": 0.57}, {"atoms": "Si2–Si1", "group": "SiH₃", "length_ang": 2.362, "bond_order": 0.93, "charge": 0.32}, {"atoms": "Si2–Si3", "group": "SiH₃", "length_ang": 2.361, "bond_order": 0.93, "charge": 0.31}, {"atoms": "Si2–Si4", "group": "SiH₃", "length_ang": 2.364, "bond_order": 0.93, "charge": 0.31}, {"atoms": "Si2–O9", "group": "O", "length_ang": 1.62, "bond_order": 0.89, "charge": -1.02, "hydrogen_bonds_accepted": 3}]}], "barrier": {"at_25_C_kJ_per_mol": {"ωB97M-V": 57.7, "PBE0-D3(BJ)": 63.3, "r²SCAN-D4": 54.1, "LC-ωPBE-D3(BJ)": 77.0, "ωB97M-V in C-PCM": 51.6}, "range_over_the_methods_kJ_per_mol": 25.4, "that_range_as_percent_of_ωB97M-V's_barrier": 44, "by_ωB97M-V_it_runs": "from the separate reactants to saddle 2", "its_parts_by_ωB97M-V_kJ_per_mol": {"energy_in_a_vacuum": -65.7, "the_continuum": 72.0, "zero_point_energy": -2.2, "thermal_enthalpy": -0.5, "minus_T_times_entropy": 54.2}, "the_same_rise_by_the_structures'_B3LYP-D4_kJ_per_mol": 64.2}, "rates": [{"celsius": 25, "barrier_by_ωB97M-V_kJ_per_mol": 57.7, "log10_of_the_rate_per_second_with_1_mol_per_L_of_etchant": {"ωB97M-V": 2.7, "PBE0-D3(BJ)": 1.7, "r²SCAN-D4": 3.3, "LC-ωPBE-D3(BJ)": -0.7, "ωB97M-V in C-PCM": 3.8}, "log10_of_the_dilute_rate_constant_from_the_separate_reactants_by_ωB97M-V_L_per_mol_s": 2.7}, {"celsius": 80, "barrier_by_ωB97M-V_kJ_per_mol": 67.3, "log10_of_the_rate_per_second_with_1_mol_per_L_of_etchant": {"ωB97M-V": 2.9, "PBE0-D3(BJ)": 2.1, "r²SCAN-D4": 3.3, "LC-ωPBE-D3(BJ)": 0.0, "ωB97M-V in C-PCM": 3.8}}], "net_reaction": {"about": "That bond's reaction with the neutral reagent, between separate molecules in the continuum with no explicit water, each at 1 mol/L but for water, which is pure. Against eight measured equilibria, ωB97M-V's net reactions are 28 kJ/mol (109%) too favourable for the four in which HF replaces a borate's OH, and 6 (47%) off on average for the rest.", "smiles": "O + [SiH3][Si]([SiH3])([SiH3])[SiH3] >> O[Si]([SiH3])([SiH3])[SiH3] + [SiH4]", "free_energy_at_25_C_kJ_per_mol": {"ωB97M-V": -47.2, "PBE0-D3(BJ)": -25.9, "r²SCAN-D4": -39.5, "LC-ωPBE-D3(BJ)": -32.0, "CCSD(T)": -39.0, "ωB97M-V in C-PCM": -51.3}, "energy_without_thermal_terms_by_ωB97M-V_kJ_per_mol": -28.8}, "other_saddles_or_held_points": {"about": "These are the structures' own B3LYP-D4 energies, with no thermal terms, above the reactants' complex. None is on the paths above.", "list": [{"between": ["the reactants' complex", "intermediate 2"], "is_a_saddle": true, "energy_kJ_per_mol": 34.2, "changing_bonds_ang": ["Si–Si 2.41", "Si–O 2.31", "O–H 1.49", "O–H 1.05"]}, {"between": ["the products' complex", "intermediate 1"], "is_a_saddle": true, "energy_kJ_per_mol": 53.9, "changing_bonds_ang": ["Si–Si 2.99"]}]}, "starts_in_the_search": 8395, "series": ["Si–SiH₃, with H or SiH₃ on the centre, in which what changes is the number of SiH₃ groups on the centre", "Si–SiH₃, with OH or SiH₃ on the centre, in which what changes is the number of SiH₃ groups on the centre", "Si–SiH₃, with F or SiH₃ on the centre, in which what changes is the number of SiH₃ groups on the centre", "Si–SiH₃, with SiH₃ or OSiH₃ on the centre, in which what changes is the number of OSiH₃ groups on the centre", "Si(SiH₃)₃–SiH₃ with each etchant"], "structures_ang": {"the separate cluster": ["Si -1.645 -0.179 1.660", "Si 0.002 0.001 0.002", "Si -0.176 2.089 -1.051", "Si 2.125 -0.210 0.975", "Si -0.302 -1.699 -1.583", "H -1.563 -1.501 2.335", "H -2.999 -0.040 1.061", "H -1.471 0.885 2.684", "H 0.858 2.225 -2.111", "H 0.011 3.185 -0.065", "H -1.516 2.241 -1.677", "H 2.344 0.861 1.983", "H 2.256 -1.527 1.652", "H 3.184 -0.105 -0.063", "H -1.643 -1.584 -2.216", "H 0.732 -1.605 -2.648", "H -0.197 -3.035 -0.939"], "the reactants' complex": ["Si 2.335 -0.042 -0.594", "Si 0.226 -0.673 -1.401", "Si -0.868 -2.212 -0.010", "Si 0.592 -1.736 -3.460", "Si -1.171 1.166 -1.813", "O 0.442 3.113 1.001", "O 0.067 1.267 2.820", "O 1.166 -1.098 2.954", "O -2.505 1.033 2.394", "H 3.003 0.811 -1.614", "H 3.165 -1.260 -0.393", "H 2.274 0.708 0.682", "H 0.058 -3.307 0.382", "H -1.399 -1.567 1.215", "H -2.009 -2.811 -0.755", "H -0.698 -2.184 -4.050", "H 1.249 -0.810 -4.421", "H 1.467 -2.927 -3.290", "H -0.405 2.281 -2.430", "H -1.810 1.661 -0.567", "H -2.249 0.763 -2.756", "H -0.448 3.341 0.697", "H 0.171 1.688 3.685", "H 0.297 2.399 1.710", "H 0.435 -1.714 3.105", "H 0.727 -0.180 2.906", "H -1.506 1.122 2.561", "H -2.607 1.166 1.441"], "saddle 1": ["Si 1.532 0.976 -0.723", "Si 0.554 -0.635 0.680", "Si 0.038 -2.734 -0.224", "Si -0.377 0.064 2.715", "Si 2.678 -1.348 1.663", "O -1.251 0.000 -0.183", "O -1.833 2.687 -2.787", "O -2.004 2.533 0.019", "O -1.548 -0.113 -2.816", "H 0.960 2.337 -0.524", "H 1.355 0.634 -2.163", "H 3.000 1.090 -0.489", "H -1.375 -3.137 0.034", "H 0.902 -3.836 0.290", "H 0.215 -2.710 -1.705", "H -1.783 -0.401 2.889", "H 0.385 -0.401 3.911", "H -0.405 1.554 2.780", "H 3.683 -1.873 0.676", "H 3.425 -0.271 2.398", "H 2.549 -2.454 2.671", "H -2.000 -0.505 0.171", "H -1.713 1.721 -2.923", "H -1.895 2.762 -1.808", "H -1.698 1.574 -0.010", "H -1.284 3.008 0.460", "H -1.411 -0.116 -1.818", "H -0.701 -0.408 -3.183"], "intermediate 1": ["Si 1.504 0.915 -0.713", "Si 0.137 -0.521 0.517", "Si 0.099 -2.765 -0.123", "Si -0.165 -0.051 2.783", "Si 2.657 -1.326 1.504", "O -1.446 0.050 -0.153", "O -2.192 2.750 -2.855", "O -2.013 2.718 -0.030", "O -1.716 -0.036 -2.869", "H 0.778 1.922 -1.543", "H 2.360 0.137 -1.651", "H 2.410 1.682 0.187", "H -1.108 -3.148 -0.920", "H 0.116 -3.666 1.064", "H 1.281 -3.112 -0.962", "H -1.564 0.349 3.137", "H 0.167 -1.222 3.642", "H 0.709 1.077 3.211", "H 3.798 -1.441 0.514", "H 3.285 -0.443 2.563", "H 2.727 -2.679 2.183", "H -2.223 -0.403 0.213", "H -2.012 1.792 -2.981", "H -2.132 2.858 -1.881", "H -1.789 1.752 -0.024", "H -1.213 3.160 0.294", "H -1.603 -0.055 -1.884", "H -0.853 -0.295 -3.224"], "held point 1": ["Si -0.763 -1.149 1.245", "Si 0.406 0.644 0.305", "Si -0.669 2.714 0.437", "Si 2.731 0.605 0.486", "Si 0.702 1.205 3.061", "O 0.306 0.290 -1.427", "O -1.632 -2.669 -2.878", "O 0.954 -2.224 -2.083", "O -2.313 -0.040 -2.392", "H -1.802 -0.699 2.217", "H -1.480 -2.001 0.245", "H 0.153 -2.070 1.978", "H 0.205 3.768 1.027", "H -1.896 2.637 1.280", "H -1.117 3.246 -0.889", "H 3.439 0.180 -0.763", "H 3.183 -0.325 1.559", "H 3.264 1.956 0.821", "H 1.050 0.047 3.978", "H -0.491 1.785 3.798", "H 1.778 2.198 3.462", "H -0.615 0.269 -1.777", "H -2.028 -3.284 -2.242", "H -0.682 -2.597 -2.605", "H 0.804 -1.263 -1.855", "H 1.596 -2.219 -2.808", "H -2.912 0.002 -1.632", "H -2.169 -1.006 -2.550"], "intermediate 2": ["Si 1.282 -1.415 2.087", "Si 0.291 -0.726 0.091", "Si -1.761 0.352 0.377", "Si 0.400 -2.214 -1.697", "Si -1.474 -2.901 0.974", "O 0.192 4.144 -0.947", "O 1.455 2.803 1.104", "O 1.359 0.528 -0.508", "O 0.356 1.936 -2.569", "H 2.559 -0.689 2.387", "H 1.632 -2.865 2.086", "H 0.395 -1.167 3.257", "H -2.331 0.146 1.738", "H -1.679 1.836 0.190", "H -2.775 -0.120 -0.608", "H 1.046 -3.496 -1.302", "H -0.950 -2.537 -2.237", "H 1.196 -1.694 -2.855", "H -0.994 -4.327 0.774", "H -2.847 -3.000 0.336", "H -1.864 -2.963 2.438", "H -0.748 4.295 -0.765", "H 0.836 2.671 1.838", "H 0.957 3.347 0.444", "H 1.466 1.292 0.107", "H 0.773 1.358 -1.872", "H 0.208 3.395 -1.596", "H 1.020 2.012 -3.271"], "saddle 2": ["Si 0.685 -2.636 -1.443", "Si 0.360 -0.350 -0.975", "Si -1.337 0.441 -2.395", "Si 2.356 0.775 -1.515", "Si 0.944 -2.390 2.407", "O -2.772 0.388 1.053", "O -2.338 3.194 1.153", "O -0.060 -0.101 0.613", "O 0.250 2.412 1.604", "H 0.876 -2.788 -2.914", "H 1.887 -3.205 -0.776", "H -0.495 -3.453 -1.052", "H -0.866 0.389 -3.807", "H -2.575 -0.379 -2.294", "H -1.689 1.852 -2.079", "H 2.718 0.549 -2.941", "H 3.485 0.293 -0.671", "H 2.228 2.244 -1.299", "H 0.437 -3.784 2.095", "H 0.695 -2.343 3.901", "H 2.438 -2.642 2.392", "H 0.304 -0.942 1.327", "H -2.671 3.615 1.960", "H -1.383 3.010 1.335", "H -1.827 0.147 0.924", "H -2.749 1.368 1.099", "H 0.912 2.850 1.047", "H 0.187 1.487 1.251"], "the products' complex": ["Si 1.320 1.940 0.828", "Si -0.560 0.855 -0.102", "Si -2.027 0.438 1.701", "Si -1.642 2.514 -1.392", "Si 2.339 -2.011 1.900", "O 2.150 -0.594 -2.178", "O -1.354 -0.691 -3.349", "O -1.096 -2.809 -0.101", "O -0.202 -0.471 -0.962", "H 0.895 3.192 1.518", "H 2.030 1.103 1.837", "H 2.322 2.320 -0.208", "H -3.321 -0.138 1.236", "H -1.461 -0.506 2.704", "H -2.339 1.710 2.414", "H -1.898 3.736 -0.577", "H -2.958 2.050 -1.916", "H -0.823 2.929 -2.567", "H 3.076 -1.433 3.051", "H 2.497 -3.487 1.910", "H 0.903 -1.668 2.007", "H 2.795 -0.810 -1.489", "H -2.306 -0.740 -3.183", "H 2.895 -1.469 0.637", "H -0.739 -1.924 -0.408", "H -0.829 -2.872 0.827", "H 1.272 -0.553 -1.697", "H -0.942 -0.612 -2.440"]}, "run_times": ["search by a learned potential (OrbMol-v2) plus a model of solvation (28 atoms): 758 s on 32 vCPUs (Intel Xeon).", "convergence of saddles, with the descents to their ends, by B3LYP-D4 in C-PCM water, in PySCF, 5 runs (28 atoms): 559 to 801 s each on 8 vCPUs (AMD EPYC).", "relaxation of the lowest candidates by B3LYP-D4 in C-PCM water, in PySCF, 5 runs (17 to 28 atoms): 21 to 683 s each on 8 vCPUs (AMD EPYC).", "vibrations by B3LYP-D4 in C-PCM water, in PySCF, 9 runs (28 atoms): 481 to 576 s each on 32 vCPUs (AMD EPYC, Intel Xeon).", "def2-TZVPD single points in PySCF, in four functionals in SMD water, and in ωB97M-V also in C-PCM and a vacuum, 15 runs (3 to 28 atoms): 18 to 1,018 s each on 4 vCPUs (AMD EPYC, Intel Xeon).", "search by a learned potential (OrbMol-v2) plus a model of solvation, 5 runs (11 to 28 atoms): 20 to 636 s each on 16 vCPUs (AMD EPYC, Intel Xeon).", "relaxed scan of a bond by B3LYP-D4 in C-PCM water, in PySCF (28 atoms): 214 s on 8 vCPUs (AMD EPYC).", "vibrations by B3LYP-D4 in C-PCM water, in PySCF, 2 runs (15 to 17 atoms): 125 to 277 s each on 16 vCPUs (AMD EPYC).", "relaxation of the lowest candidates by B3LYP-D4 in C-PCM water, in PySCF, 4 runs (3 to 15 atoms): 15 to 108 s each on 4 vCPUs (AMD EPYC).", "vibrations by B3LYP-D4 in C-PCM water, in PySCF, 3 runs (3 to 11 atoms): 7 to 101 s each on 4 vCPUs (AMD EPYC).", "search by a learned potential (OrbMol-v2) plus a model of solvation, 2 runs (3 to 5 atoms): 10 to 16 s each on 4 vCPUs (AMD EPYC)."]}